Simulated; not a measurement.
{"formula": "Na4HoSc3Se8", "space_group": "R-3m", "property": "band gap", "method": {"name": "HSE06, without phonons or spin–orbit coupling", "program": "our DFT code", "known_error": "In our tests on six semiconductors with 4f electrons in the core, HSE06's gap was narrower than the measured one, mostly an edge of absorption, by 0.35 eV on average and by up to 0.6."}, "notes": ["Whether the gap is direct is left open, since the calculated cell is nearly 4 copies of a smaller one, whose bands it folds together.", "Real 4f levels can lie within the gap, and absorb light below it.", "The remaining notes are on the crystal's structure and ground state.", "Ho is calculated as trivalent, with its 4f electrons held in the core, so their moment and levels are left out. Its PAW file is pslibrary's, regenerated with an added f projector that was set by agreement with VASP."], "structure": {"cell": {"a": 7.948, "c": 20.668}, "sites": [["Na", "3a", 0, 0, 0], ["Na", "9e", 0.5, 0, 0], ["Ho", "3b", 0, 0, 0.5], ["Sc", "9d", 0.5, 0, 0.5], ["Se", "6c", 0, 0, 0.2394], ["Se", "18h", 0.162, 0.838, 0.0922]], "relaxed_in": "r²SCAN", "starting_structure": "a calculated one from the Alexandria database"}, "values": {"band_gap_eV": 2.29, "gap_type": null, "least_direct_gap_eV": null}, "ground_state": {"method": "r²SCAN", "program": "our DFT code", "energy_above_hull_meV_per_atom": 6, "band_gap_eV": 1.74, "magnetic_order_without_4f_moments": "none"}, "run_times": {"this_property": ["Our DFT code, HSE06 single point with band energies (16 atoms, 3×3×3 k-mesh, bands at 3 k-points): 1.7 min on 16 vCPUs (Intel Xeon)."]}}